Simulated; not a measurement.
{"formula": "CuAlS2", "space_group": "P-4m2", "property": "lattice thermal conductivity", "of": {"temperature_K": 300}, "method": {"name": "the phonons' Boltzmann equation with three-phonon, four-phonon and isotope scattering, and wave-like tunnelling between branches, on forces from r²SCAN", "program": "The DFT code, phono3py 4.13 and FourPhonon 1.3, with our own scripts for the force constants", "known_error": "In our test of r²SCAN near 300 K on 44 crystals that are bonded in three dimensions, it lay typically 13% above single crystals' measured values and 50% above polycrystals', and one in ten was off by a factor of 2."}, "notes": ["The crystal is taken as perfectly ordered, and any mixing of its elements on one kind of site, as in a solid solution, would usually lower the conductivity, and greatly if their masses differ widely.", "The conductivity is a mean over directions, for the perfect lattice as it is at 0 K, whether or not that survives to this temperature.", "The force constants were fitted to the forces in 128 randomly displaced supercells, with Born charges found by perturbation theory with r²SCAN.", "The strongest bonds set the cubic forces' share, which says little of a loosely held atom.", "The carriers' medians are weighted by the heat that each mode carries, and that of the free path needn't be the product of the other two. These medians follow whichever modes still carry the heat, so more scattering can raise them.", "Branches are counted from the lowest at each wavevector.", "The phonons' mesh has 3,757 wavevectors, and a listed mode's share of the heat is that of all its equivalent wavevectors together. The modes nearest Γ also stand for the longer waves that the mesh misses, so their shares, and those of the lowest frequencies, depend on the mesh. The four-phonon rates are sampled at random, so the lifetime and share of a mode that is scattered mostly that way can be far off.", "Tunnelling between branches is in the conductivity, and is left out of the shares of the heat and of the medians.", "The grains' walls are taken to scatter every phonon. The values by axis within one grain have the bulk crystal's tunnelling.", "Wavevectors q are in the reciprocal axes of the conventional cell.", "The remaining notes are on the crystal's structure and ground state.", "r²SCAN puts Cu's and Ag's filled d levels too high, so such a compound's gap is typically 0.6 to 1.1 eV too narrow, and can close."], "values": {"conductivity_W_per_m_K": 11, "conductivity_by_axis_W_per_m_K": {"a": 12, "b": 12, "c": 8.4}, "isotopically_pure_conductivity_W_per_m_K": 11, "conductivity_in_100_nm_grains_W_per_m_K": 4.9, "conductivity_by_axis_within_one_100_nm_grain_W_per_m_K": {"a": 5.9, "b": 5.9, "c": 2.8}, "frequency_below_which_heat_is_carried_in_100_nm_grains_cm-1": {"50%": 80, "90%": 195}, "percent_of_heat_by_the_lowest_three_branches_in_100_nm_grains": 56, "lattice_thermal_diffusivity_mm2_per_s": 5.6, "isochoric_heat_capacity_MJ_per_m3_K": 1.96, "heat_carriers": {"median_free_path_nm": 190, "median_speed_km_per_s": 3.1, "median_lifetime_ps": 43, "percent_of_heat_capacity_that_carries_half_the_heat": 0.43}, "frequency_below_which_heat_is_carried_cm-1": {"50%": 45, "90%": 136}, "percent_of_heat_by_frequency_cm-1": {"0 to 20": 10, "20 to 40": 35, "40 to 60": 21, "60 to 80": 9, "80 to 100": 2, "100 to 120": 5, "120 to 140": 8, "140 to 160": 4, "160 to 180": 1, "over 180": 5}, "percent_of_heat_by_branch": {"1": 35, "2": 28, "3": 16, "4": 15, "5": 3, "6": 1, "7 to 12": 3}, "modes_that_carry_the_most_heat": [{"branch": 1, "at": "q = (1/17, 0, 0)", "equivalent_wavevectors": 4, "frequency_cm-1": 13, "speed_km_per_s": 2.4, "lifetime_ps": 800, "percent_of_heat": 5.1}, {"branch": 3, "at": "q = (1/17, 0, 0)", "equivalent_wavevectors": 4, "frequency_cm-1": 34, "speed_km_per_s": 6.1, "lifetime_ps": 110, "percent_of_heat": 4.3}, {"branch": 2, "at": "q = (1/17, 0, 0)", "equivalent_wavevectors": 4, "frequency_cm-1": 20, "speed_km_per_s": 3.8, "lifetime_ps": 270, "percent_of_heat": 4.2}, {"branch": 2, "at": "q = (1/17, 0, 1/13)", "equivalent_wavevectors": 8, "frequency_cm-1": 22, "speed_km_per_s": 3.1, "lifetime_ps": 200, "percent_of_heat": 3.4}, {"branch": 1, "at": "q = (1/17, 0, 1/13)", "equivalent_wavevectors": 8, "frequency_cm-1": 21, "speed_km_per_s": 2.8, "lifetime_ps": 240, "percent_of_heat": 3.3}, {"branch": 1, "at": "q = (1/17, 1/17, 0)", "equivalent_wavevectors": 4, "frequency_cm-1": 26, "speed_km_per_s": 3.4, "lifetime_ps": 250, "percent_of_heat": 2.7}, {"branch": 3, "at": "q = (1/17, 0, 1/13)", "equivalent_wavevectors": 8, "frequency_cm-1": 47, "speed_km_per_s": 6.0, "lifetime_ps": 40, "percent_of_heat": 2.5}, {"branch": 1, "at": "q = (0, 0, 1/13)", "equivalent_wavevectors": 2, "frequency_cm-1": 18, "speed_km_per_s": 3.6, "lifetime_ps": 410, "percent_of_heat": 2.5}], "heat_capacity_weighted_anharmonic_linewidth_percent_of_frequency": 2.7, "cubic_forces_at_classical_thermal_displacements_percent_of_harmonic": 20, "four_phonon_percent_of_heat_carrying_phonons_scattering": 16, "tunnelling_percent_of_conductivity": 1}, "structure": {"cell": {"a": 3.709, "c": 5.326}, "sites": [["Cu", "1a", 0, 0, 0], ["Al", "1c", 0.5, 0.5, 0.5], ["S", "2g", 0, 0.5, 0.2529]], "relaxed_in": "r²SCAN", "starting_structure": "a calculated one from the Open Quantum Materials Database"}, "ground_state": {"method": "r²SCAN", "program": "dft", "energy_above_hull_meV_per_atom": 13, "magnetic_order": "none"}, "notes_on_the_results": {"notes": ["The conductivity would be 20% higher without four-phonon scattering, and 1% lower in the relaxation-time approximation.", "Our own correction for the longest sound waves, which phono3py's mesh samples poorly, gives 15% of the conductivity.", "By the fitted force constants, the lowest optical mode at Γ is 105 cm⁻¹, moving the atoms mostly perpendicular to c, with 41% of its kinetic energy on Cu, 30% on S and 29% on Al; and the lowest mode of the waves that double the cell, at R, is 64 cm⁻¹, moving the atoms mostly perpendicular to c, with 79% of its kinetic energy on Cu and 21% on S.", "A separate calculation of its harmonic spectrum, by frozen waves, found no imaginary mode at its own wavevectors.", "The remaining notes are on the crystal's structure and ground state.", "The crystal lies 13 meV per atom above another structure of this formula, a measured one (COD 9009930) in space group I-42d."]}, "run_times": {"this_property": ["Drawing of randomly displaced supercells: 1 s on 4 vCPUs (Intel Xeon).", "r²SCAN single point, 124 runs: from 9 s (16 atoms, 18 k-points) to 42 s (28 atoms, 20 k-points) on 4 vCPUs (AMD EPYC), summing to 35 min.", "r²SCAN single point, 8 runs (32 atoms): from 8 s (16 k-points) to 15 s (3×3×3 k-mesh) on 16 vCPUs (AMD EPYC), summing to 89 s.", "r²SCAN DFPT permittivity and Born charges with their ground state (4 atoms, 192 k-points, further k-points of its own for the field's response): 20 s on 4 vCPUs (AMD EPYC).", "phono3py and FourPhonon, phonon Boltzmann transport with three-phonon scattering and randomly sampled four-phonon processes, after a fit of force constants to given forces (4 atoms, 3,757 three-phonon q-points): 2.1 min on 16 vCPUs (AMD EPYC).", "Together these used 3.3 vCPU-hours."]}}